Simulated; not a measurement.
{"formula": "Rh2TiTe3", "space_group": "P2_1/m", "property": "band gap", "method": {"name": "HSE06, without phonons or spin–orbit coupling", "program": "dft", "known_error": "In our tests HSE06 closed several narrow gaps, of up to 0.3 eV, and an optical one of 0.75 eV. A zero can also be false where the real crystal has a lower symmetry."}, "notes": ["The calculation keeps the crystal's symmetry, so it could miss a gap that needs orbitals or charges to order, or atoms to pair."], "values": {"band_gap_eV": 0.0, "band_gap_with_spin_orbit_eV": null}, "structure": {"cell": {"a": 7.301, "b": 4.033, "c": 10.049, "beta": 104.4}, "sites": [["Rh", "2e", 0.0457, 0.25, 0.426], ["Rh", "2e", 0.5888, 0.25, 0.0856], ["Ti", "2e", 0.1712, 0.25, 0.7064], ["Te", "2e", 0.5524, 0.25, 0.814], ["Te", "2e", 0.7228, 0.25, 0.5049], ["Te", "2e", 0.9583, 0.25, 0.1538]], "relaxed_in": "r²SCAN+rVV10", "starting_structure": "a calculated one from the Alexandria database"}, "ground_state": {"method": "r²SCAN+rVV10", "program": "dft", "energy_above_hull_meV_per_atom": 128, "band_gap_eV": 0.0, "band_gap_with_spin_orbit_eV": 0.0, "magnetic_order": "none"}, "notes_on_the_results": {"notes": ["HSE06 with spin–orbit coupling wasn't run, since so plain a metal would have no gap with it either."]}, "run_times": {"this_property": ["HSE06 single point with band energies (12 atoms, 70 k-points, bands at 12 k-points): 87 s on 16 vCPUs (Intel Xeon).", "HSE06 single point (12 atoms, 70 k-points): 69 s on 16 vCPUs (Intel Xeon).", "Together these used 42 vCPU-minutes."]}}